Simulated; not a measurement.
{"material": "monolayer MoSi₂N₄ on Ir(111)", "family": "contacts to monolayer semiconductors", "design": {"channel": "MoSi2N4", "contact": "Ir", "face": null}, "system": "monolayer MoSi₂N₄ on Ir(111)", "channel": "MoSi₂N₄", "contact": "Ir", "contact_structure": "fcc", "contact_face": "(111)", "method": "One unstrained sheet on a slab of the contact, relaxed in r²SCAN+rVV10 by our DFT code, with 0.1 eV of Gaussian smearing, from a structure that the learned potential PET-MAD had chosen and relaxed. The free sheet's HSE06 band edges, with spin–orbit shifts from r²SCAN in VASP, are placed by the electrostatic potential at the sheet's innermost atoms. The values are the cells' weighted mean.", "check_against_measurements": {"summary": "Against published spectra of 18 monolayers on clean conductors (such as those of Bruix et al.), hole barriers were 0.20 eV off (root mean square, and 0.64 at worst), and the change from one channel to another 0.13 eV off, while three monolayer transistors' electron barriers (Xing et al. and Liu et al.) were 0.16 to 0.63 eV under the calculated ones. The change from one contact to another is much less sure: in those spectra it was 0.23 eV off, no better than predicting no change (0.20), and in devices, mostly of thicker flakes that were calculated as one sheet, it was 0.34 eV off against 0.42, a gain that rests on one laboratory's series, with only 5 of 14 large calculated changes measured at half their size or more. One more measured contact gave no result, as its relaxation didn't settle. A later comparison, with one spectrum each of MoSSe, WSSe, PtTe₂, phosphorene, arsenene and PbI₂ (such as that of Sakano et al.), was worse: their hole barriers were 0.38 eV off (0.73 for phosphorene), and a change of channel 0.41 eV, against 0.73 for predicting none. Beyond those, only the dichalcogenides of Mo and W, PtSe₂, InSe and GaSe were compared. The other properties, the metallic compounds and most of the other contacts weren't.", "properties": {"electron barrier": {"bar": "missed, with an error of 0.23 eV in a change of contact in spectra, against 0.20 for predicting no change, though it met the bar in devices and, over all the spectra, for a change of channel", "least_change_taken_as_resolved": "0.45 eV"}, "hole barrier": {"bar": "missed, with an error of 0.23 eV in a change of contact in spectra, against 0.20 for predicting no change, though it met the bar in devices and, over all the spectra, for a change of channel", "least_change_taken_as_resolved": "0.45 eV"}}, "failed": {"a barrier's change between two contacts, against spectra": "an error in a change of 0.23 eV, against a bar of 0.40 and 0.20 for predicting no change, though it beat that against devices"}}, "limits": "This is an ideal, clean and static contact to an undoped sheet, unlike a metal that is evaporated straight onto one. The free sheet's edges are moved rigidly, which leaves out the contact's screening of the gap and the mixing of their states. Barriers read from transistors can be far lower. Only pure Fe, Co and Ni have spin, and no charge density wave is looked for, though a contact's free top layer can relax into one. The sheet can shift one thin slab's work function by up to about 0.3 eV.", "definitions": "The electron barrier is the sheet's conduction edge less the Fermi level, and the hole barrier the Fermi level less its valence edge. The spacing is between the two facing planes of atoms. The work of separation parts the two without letting either relax.", "free_sheet": {"structure": "MoSi₂N₄ type (α₁)", "lattice_A": [2.889, 2.889], "ionisation_energy_eV": 5.873, "electron_affinity_eV": 3.496}, "values": {"electron_barrier_eV": 1.191, "hole_barrier_eV": 1.186, "work_function_of_slab_underside_eV": 5.591, "vacuum_level_change_on_adding_sheet_eV": -0.907, "rigid_work_of_separation_J_per_m2": 0.5, "spacing_between_outer_planes_A": 3.263}, "cells": [{"contact_thickness": "4 planes", "contact_strains": [0.0241, 0.0241], "area_A2": 86.75, "weight": 0.5, "values": {"electron_barrier_eV": 1.199, "hole_barrier_eV": 1.178, "work_function_of_slab_underside_eV": 5.581, "vacuum_level_change_on_adding_sheet_eV": -0.888, "rigid_work_of_separation_J_per_m2": 0.501, "spacing_between_outer_planes_A": 3.257}, "largest_force_eV_per_A": 0.032, "structure_from_learned_potential": {"cell_A": [[0.0, 10.009, 0.0], [-8.668, -5.004, 0.0], [0.0, 0.0, 30.674]], "symbols": ["Mo", "N", "Si", "N", "N", "Si", "N", "Mo", "N", "Si", "N", "N", "Si", "N", "Mo", "N", "Si", "N", "N", "Si", "N", "Mo", "N", "Si", "N", "N", "Si", "N", "Mo", "N", "Si", "N", "N", "Si", "N", "Mo", "N", "Si", "N", "N", "Si", "N", "Mo", "N", "Si", "N", "N", "Si", "N", "Mo", "N", "Si", "N", "N", "Si", "N", "Mo", "N", "Si", "N", "N", "Si", "N", "Mo", "N", "Si", "N", "N", "Si", "N", "Mo", "N", "Si", "N", "N", "Si", "N", "Mo", "N", "Si", "N", "N", "Si", "N", "Ir", "Ir", "Ir", "Ir", "Ir", "Ir", "Ir", "Ir", "Ir", "Ir", "Ir", "Ir", "Ir", "Ir", "Ir", "Ir", "Ir", "Ir", "Ir", "Ir", "Ir", "Ir", "Ir", "Ir", "Ir", "Ir", "Ir", "Ir", "Ir", "Ir", "Ir", "Ir", "Ir", "Ir", "Ir", "Ir", "Ir", "Ir", "Ir", "Ir", "Ir", "Ir", "Ir", "Ir", "Ir", "Ir", "Ir", "Ir", "Ir", "Ir", "Ir", "Ir"], "positions_A": [[-11.102, -1.812, 20.173], [-11.102, -0.142, 21.434], [-11.1, -0.142, 23.169], [-9.655, -0.976, 23.673], [-11.104, -0.142, 18.914], [-11.1, -0.144, 17.183], [-9.656, -0.978, 16.698], [-8.212, -1.81, 20.175], [-8.212, -0.141, 21.434], [-8.211, -0.142, 23.169], [-6.766, -0.976, 23.673], [-8.213, -0.14, 18.914], [-8.213, -0.141, 17.182], [-6.772, -0.976, 16.69], [-9.656, 0.691, 20.175], [-9.656, 2.36, 21.434], [-9.656, 2.36, 23.169], [-8.21, 1.527, 23.674], [-9.656, 2.36, 18.915], [-9.656, 2.36, 17.184], [-8.212, 1.529, 16.689], [-11.101, 3.194, 20.175], [-11.102, 4.863, 21.434], [-11.1, 4.862, 23.168], [-9.656, 4.029, 23.674], [-11.103, 4.861, 18.913], [-11.103, 4.86, 17.182], [-9.656, 4.028, 16.698], [-6.767, 0.692, 20.172], [-6.767, 2.36, 21.433], [-6.766, 2.36, 23.168], [-5.321, 1.526, 23.673], [-6.765, 2.36, 18.908], [-6.765, 2.362, 17.174], [-5.323, 1.525, 16.669], [-8.21, 3.193, 20.174], [-8.212, 4.862, 21.434], [-8.211, 4.862, 23.169], [-6.766, 4.028, 23.674], [-8.21, 4.861, 18.916], [-8.211, 4.861, 17.185], [-6.764, 4.031, 16.689], [-9.656, 5.695, 20.175], [-9.658, 7.364, 21.434], [-9.656, 7.364, 23.168], [-8.211, 6.531, 23.673], [-9.66, 7.364, 18.915], [-9.657, 7.363, 17.185], [-8.211, 6.529, 16.704], [-3.879, 0.691, 20.172], [-3.879, 2.36, 21.432], [-3.877, 2.36, 23.168], [-2.432, 1.526, 23.673], [-3.881, 2.358, 18.907], [-3.877, 2.356, 17.173], [-2.432, 1.52, 16.688], [-5.322, 3.193, 20.172], [-5.323, 4.862, 21.434], [-5.322, 4.862, 23.169], [-3.877, 4.028, 23.673], [-5.321, 4.862, 18.913], [-5.32, 4.861, 17.182], [-3.874, 4.025, 16.687], [-6.766, 5.696, 20.175], [-6.768, 7.365, 21.434], [-6.766, 7.364, 23.169], [-5.321, 6.531, 23.674], [-6.768, 7.367, 18.916], [-6.767, 7.364, 17.186], [-5.323, 6.53, 16.698], [-3.878, 5.696, 20.175], [-3.879, 7.365, 21.434], [-3.877, 7.364, 23.169], [-2.432, 6.531, 23.673], [-3.878, 7.366, 18.914], [-3.879, 7.364, 17.183], [-2.433, 6.53, 16.699], [-5.322, 8.199, 20.174], [-5.323, 9.868, 21.433], [-5.322, 9.867, 23.168], [-3.877, 9.033, 23.673], [-5.324, 9.87, 18.907], [-5.326, 9.866, 17.174], [-3.882, 9.03, 16.688], [-0.0, 0.006, 13.454], [-0.664, 2.695, 13.453], [-2.663, 0.778, 13.46], [-4.667, -1.152, 13.456], [-6.673, -3.079, 13.453], [-1.334, 5.387, 13.454], [-3.336, 3.468, 13.457], [-5.335, 1.541, 13.477], [-7.332, -0.389, 13.458], [-1.997, 8.088, 13.454], [-4.006, 6.163, 13.454], [-6.01, 4.238, 13.46], [-8.002, 2.31, 13.456], [-7.557, 3.85, 11.304], [-8.223, -3.465, 11.304], [-1.556, -0.385, 11.304], [-3.556, 7.699, 11.304], [-5.556, 5.774, 11.304], [-0.222, 4.234, 11.304], [-2.222, 2.31, 11.304], [-4.223, 0.385, 11.304], [-6.223, -1.54, 11.304], [-0.889, 6.929, 11.304], [-2.889, 5.004, 11.304], [-4.89, 3.08, 11.304], [-6.89, 1.155, 11.304], [-6.445, 2.695, 9.147], [-7.112, 5.389, 9.147], [-0.444, 8.469, 9.147], [-2.445, 6.544, 9.147], [-4.445, 4.619, 9.147], [-7.779, -1.925, 9.147], [-1.111, 1.155, 9.147], [-3.112, -0.77, 9.147], [-5.112, -2.695, 9.147], [-8.446, 0.77, 9.147], [-1.778, 3.85, 9.147], [-3.778, 1.925, 9.147], [-5.779, 0.0, 9.147], [-5.334, 1.54, 7.0], [-6.001, 4.234, 7.0], [-8.001, 2.31, 7.0], [-1.334, 5.389, 7.0], [-3.334, 3.465, 7.0], [-6.668, -3.08, 7.0], [-8.668, -5.004, 7.0], [-2.0, 8.084, 7.0], [-4.0, 6.159, 7.0], [-7.334, -0.385, 7.0], [-0.667, 2.695, 7.0], [-2.667, 0.77, 7.0], [-4.667, -1.155, 7.0]]}, "structure_after_dft": {"cell_A": [[0.0, 10.009, 0.0], [-8.668, -5.004, 0.0], [0.0, 0.0, 30.674]], "symbols": ["Mo", "N", "Si", "N", "N", "Si", "N", "Mo", "N", "Si", "N", "N", "Si", "N", "Mo", "N", "Si", "N", "N", "Si", "N", "Mo", "N", "Si", "N", "N", "Si", "N", "Mo", "N", "Si", "N", "N", "Si", "N", "Mo", "N", "Si", "N", "N", "Si", "N", "Mo", "N", "Si", "N", "N", "Si", "N", "Mo", "N", "Si", "N", "N", "Si", "N", "Mo", "N", "Si", "N", "N", "Si", "N", "Mo", "N", "Si", "N", "N", "Si", "N", "Mo", "N", "Si", "N", "N", "Si", "N", "Mo", "N", "Si", "N", "N", "Si", "N", "Ir", "Ir", "Ir", "Ir", "Ir", "Ir", "Ir", "Ir", "Ir", "Ir", "Ir", "Ir", "Ir", "Ir", "Ir", "Ir", "Ir", "Ir", "Ir", "Ir", "Ir", "Ir", "Ir", "Ir", "Ir", "Ir", "Ir", "Ir", "Ir", "Ir", "Ir", "Ir", "Ir", "Ir", "Ir", "Ir", "Ir", "Ir", "Ir", "Ir", "Ir", "Ir", "Ir", "Ir", "Ir", "Ir", "Ir", "Ir", "Ir", "Ir", "Ir", "Ir"], "positions_A": [[-11.108, -1.818, 20.169], [-11.107, -0.15, 21.415], [-11.107, -0.15, 23.149], [-9.662, -0.984, 23.645], [-11.108, -0.15, 18.927], [-11.106, -0.149, 17.194], [-9.662, -0.984, 16.707], [-8.218, -1.817, 20.169], [-8.217, -0.149, 21.414], [-8.218, -0.15, 23.148], [-6.773, -0.984, 23.644], [-8.218, -0.147, 18.925], [-8.219, -0.147, 17.191], [-6.777, -0.98, 16.7], [-9.662, 0.685, 20.171], [-9.662, 2.353, 21.415], [-9.662, 2.353, 23.149], [-8.218, 1.518, 23.645], [-9.662, 2.353, 18.927], [-9.662, 2.354, 17.194], [-8.217, 1.524, 16.7], [-11.107, 3.187, 20.171], [-11.107, 4.855, 21.414], [-11.107, 4.855, 23.148], [-9.663, 4.021, 23.645], [-11.108, 4.854, 18.925], [-11.108, 4.852, 17.191], [-9.661, 4.021, 16.707], [-6.773, 0.685, 20.168], [-6.772, 2.353, 21.413], [-6.773, 2.352, 23.148], [-5.329, 1.518, 23.644], [-6.771, 2.353, 18.922], [-6.771, 2.355, 17.187], [-5.328, 1.519, 16.688], [-8.217, 3.187, 20.169], [-8.217, 4.855, 21.414], [-8.218, 4.855, 23.148], [-6.773, 4.02, 23.644], [-8.216, 4.854, 18.925], [-8.216, 4.856, 17.192], [-6.768, 4.024, 16.699], [-9.662, 5.688, 20.169], [-9.662, 7.357, 21.414], [-9.663, 7.357, 23.148], [-8.218, 6.523, 23.644], [-9.664, 7.356, 18.925], [-9.662, 7.356, 17.191], [-8.217, 6.523, 16.708], [-3.884, 0.684, 20.168], [-3.884, 2.352, 21.413], [-3.884, 2.352, 23.148], [-2.44, 1.519, 23.644], [-3.885, 2.351, 18.922], [-3.882, 2.351, 17.187], [-2.439, 1.514, 16.699], [-5.328, 3.187, 20.168], [-5.328, 4.855, 21.414], [-5.329, 4.855, 23.148], [-3.884, 4.02, 23.645], [-5.326, 4.855, 18.925], [-5.325, 4.856, 17.191], [-3.88, 4.019, 16.7], [-6.772, 5.69, 20.169], [-6.773, 7.358, 21.414], [-6.773, 7.357, 23.148], [-5.329, 6.523, 23.645], [-6.773, 7.359, 18.925], [-6.774, 7.359, 17.192], [-5.328, 6.524, 16.707], [-3.884, 5.689, 20.171], [-3.884, 7.358, 21.415], [-3.884, 7.357, 23.149], [-2.439, 6.523, 23.645], [-3.884, 7.358, 18.927], [-3.884, 7.357, 17.194], [-2.439, 6.524, 16.71], [-5.329, 8.192, 20.169], [-5.329, 9.86, 21.413], [-5.329, 9.859, 23.148], [-3.884, 9.025, 23.645], [-5.329, 9.861, 18.922], [-5.33, 9.86, 17.187], [-3.887, 9.024, 16.7], [-0.002, 0.002, 13.439], [-0.665, 2.696, 13.44], [-2.662, 0.777, 13.448], [-4.661, -1.155, 13.448], [-6.668, -3.082, 13.439], [-1.334, 5.388, 13.44], [-3.337, 3.47, 13.448], [-5.334, 1.54, 13.459], [-7.331, -0.392, 13.447], [-1.998, 8.085, 13.44], [-4.002, 6.161, 13.44], [-6.009, 4.235, 13.448], [-8.004, 2.305, 13.448], [-7.557, 3.85, 11.301], [-8.223, -3.465, 11.301], [-1.556, -0.385, 11.301], [-3.556, 7.699, 11.301], [-5.556, 5.774, 11.301], [-0.222, 4.234, 11.301], [-2.222, 2.31, 11.301], [-4.223, 0.385, 11.301], [-6.223, -1.54, 11.301], [-0.889, 6.929, 11.301], [-2.889, 5.004, 11.301], [-4.89, 3.08, 11.301], [-6.89, 1.155, 11.301], [-6.445, 2.695, 9.146], [-7.112, 5.389, 9.146], [-0.444, 8.469, 9.146], [-2.445, 6.544, 9.146], [-4.445, 4.619, 9.146], [-7.779, -1.925, 9.146], [-1.111, 1.155, 9.146], [-3.112, -0.77, 9.146], [-5.112, -2.695, 9.146], [-8.446, 0.77, 9.146], [-1.778, 3.85, 9.146], [-3.778, 1.925, 9.146], [-5.779, 0.0, 9.146], [-5.334, 1.54, 7.004], [-6.001, 4.234, 7.004], [-8.001, 2.31, 7.004], [-1.334, 5.389, 7.004], [-3.334, 3.465, 7.004], [-6.668, -3.08, 7.004], [-8.668, -5.004, 7.004], [-2.0, 8.084, 7.004], [-4.0, 6.159, 7.004], [-7.334, -0.385, 7.004], [-0.667, 2.695, 7.004], [-2.667, 0.77, 7.004], [-4.667, -1.155, 7.004]]}}, {"contact_thickness": "5 planes", "contact_strains": [0.0241, 0.0241], "area_A2": 86.75, "weight": 0.5, "values": {"electron_barrier_eV": 1.183, "hole_barrier_eV": 1.194, "work_function_of_slab_underside_eV": 5.601, "vacuum_level_change_on_adding_sheet_eV": -0.926, "rigid_work_of_separation_J_per_m2": 0.499, "spacing_between_outer_planes_A": 3.27}, "largest_force_eV_per_A": 0.03, "structure_from_learned_potential": {"cell_A": [[0.0, 10.009, 0.0], [-8.668, -5.004, 0.0], [0.0, 0.0, 32.906]], "symbols": ["Mo", "N", "Si", "N", "N", "Si", "N", "Mo", "N", "Si", "N", "N", "Si", "N", "Mo", "N", "Si", "N", "N", "Si", "N", "Mo", "N", "Si", "N", "N", "Si", "N", "Mo", "N", "Si", "N", "N", "Si", "N", "Mo", "N", "Si", "N", "N", "Si", "N", "Mo", "N", "Si", "N", "N", "Si", "N", "Mo", "N", "Si", "N", "N", "Si", "N", "Mo", "N", "Si", "N", "N", "Si", "N", "Mo", "N", "Si", "N", "N", "Si", "N", "Mo", "N", "Si", "N", "N", "Si", "N", "Mo", "N", "Si", "N", "N", "Si", "N", "Ir", "Ir", "Ir", "Ir", "Ir", "Ir", "Ir", "Ir", "Ir", "Ir", "Ir", "Ir", "Ir", "Ir", "Ir", "Ir", "Ir", "Ir", "Ir", "Ir", "Ir", "Ir", "Ir", "Ir", "Ir", "Ir", "Ir", "Ir", "Ir", "Ir", "Ir", "Ir", "Ir", "Ir", "Ir", "Ir", "Ir", "Ir", "Ir", "Ir", "Ir", "Ir", "Ir", "Ir", "Ir", "Ir", "Ir", "Ir", "Ir", "Ir", "Ir", "Ir", "Ir", "Ir", "Ir", "Ir", "Ir", "Ir", "Ir", "Ir", "Ir", "Ir", "Ir", "Ir", "Ir"], "positions_A": [[-11.103, -1.807, 22.406], [-11.103, -0.138, 23.666], [-11.101, -0.138, 25.401], [-9.656, -0.971, 25.906], [-11.105, -0.138, 21.146], [-11.102, -0.14, 19.415], [-9.657, -0.974, 18.928], [-8.213, -1.806, 22.407], [-8.213, -0.136, 23.666], [-8.212, -0.137, 25.401], [-6.767, -0.971, 25.906], [-8.214, -0.135, 21.145], [-8.214, -0.136, 19.414], [-6.773, -0.972, 18.921], [-9.658, 0.696, 22.407], [-9.657, 2.365, 23.667], [-9.656, 2.365, 25.401], [-8.211, 1.532, 25.906], [-9.657, 2.364, 21.146], [-9.657, 2.364, 19.415], [-8.213, 1.533, 18.919], [-11.102, 3.198, 22.407], [-11.103, 4.867, 23.666], [-11.101, 4.867, 25.401], [-9.656, 4.034, 25.906], [-11.104, 4.866, 21.145], [-11.104, 4.864, 19.414], [-9.657, 4.032, 18.928], [-6.768, 0.696, 22.404], [-6.768, 2.365, 23.665], [-6.767, 2.365, 25.4], [-5.322, 1.531, 25.906], [-6.766, 2.365, 21.139], [-6.766, 2.366, 19.406], [-5.324, 1.53, 18.9], [-8.211, 3.197, 22.406], [-8.212, 4.867, 23.667], [-8.212, 4.867, 25.402], [-6.767, 4.033, 25.906], [-8.212, 4.866, 21.148], [-8.212, 4.866, 19.418], [-6.765, 4.036, 18.919], [-9.657, 5.699, 22.407], [-9.659, 7.369, 23.666], [-9.657, 7.369, 25.401], [-8.212, 6.536, 25.906], [-9.66, 7.368, 21.147], [-9.658, 7.367, 19.418], [-8.212, 6.534, 18.934], [-3.88, 0.696, 22.404], [-3.88, 2.364, 23.665], [-3.878, 2.364, 25.4], [-2.433, 1.531, 25.905], [-3.882, 2.363, 21.138], [-3.878, 2.361, 19.405], [-2.432, 1.525, 18.92], [-5.323, 3.197, 22.404], [-5.324, 4.867, 23.666], [-5.322, 4.867, 25.401], [-3.877, 4.033, 25.906], [-5.323, 4.867, 21.145], [-5.321, 4.865, 19.414], [-3.875, 4.03, 18.918], [-6.767, 5.7, 22.407], [-6.768, 7.37, 23.666], [-6.767, 7.369, 25.401], [-5.322, 6.535, 25.906], [-6.769, 7.372, 21.148], [-6.768, 7.368, 19.418], [-5.324, 6.534, 18.928], [-3.879, 5.7, 22.407], [-3.88, 7.37, 23.666], [-3.878, 7.369, 25.401], [-2.433, 6.536, 25.906], [-3.879, 7.371, 21.146], [-3.88, 7.368, 19.415], [-2.434, 6.534, 18.929], [-5.323, 8.204, 22.406], [-5.324, 9.873, 23.665], [-5.323, 9.871, 25.4], [-3.878, 9.038, 25.905], [-5.325, 9.874, 21.139], [-5.326, 9.871, 19.406], [-3.882, 9.035, 18.919], [0.001, 0.005, 15.656], [-0.663, 2.694, 15.656], [-2.662, 0.776, 15.662], [-4.667, -1.154, 15.66], [-6.672, -3.08, 15.656], [-1.333, 5.386, 15.658], [-3.333, 3.466, 15.66], [-5.333, 1.54, 15.679], [-7.331, -0.389, 15.661], [-1.996, 8.087, 15.658], [-4.005, 6.162, 15.658], [-6.007, 4.236, 15.662], [-8.0, 2.31, 15.66], [-7.557, 3.85, 13.527], [-8.223, -3.465, 13.527], [-1.556, -0.385, 13.527], [-3.556, 7.699, 13.527], [-5.556, 5.774, 13.527], [-0.222, 4.234, 13.527], [-2.222, 2.31, 13.527], [-4.223, 0.385, 13.527], [-6.223, -1.54, 13.527], [-0.889, 6.929, 13.527], [-2.889, 5.004, 13.527], [-4.89, 3.08, 13.527], [-6.89, 1.155, 13.527], [-6.445, 2.695, 11.335], [-7.112, 5.389, 11.335], [-0.444, 8.469, 11.335], [-2.445, 6.544, 11.335], [-4.445, 4.619, 11.335], [-7.779, -1.925, 11.335], [-1.111, 1.155, 11.335], [-3.112, -0.77, 11.335], [-5.112, -2.695, 11.335], [-8.446, 0.77, 11.335], [-1.778, 3.85, 11.335], [-3.778, 1.925, 11.335], [-5.779, 0.0, 11.335], [-5.334, 1.54, 9.129], [-6.001, 4.234, 9.129], [-8.001, 2.31, 9.129], [-1.334, 5.389, 9.129], [-3.334, 3.465, 9.129], [-6.668, -3.08, 9.129], [-8.668, -5.004, 9.129], [-2.0, 8.084, 9.129], [-4.0, 6.159, 9.129], [-7.334, -0.385, 9.129], [-0.667, 2.695, 9.129], [-2.667, 0.77, 9.129], [-4.667, -1.155, 9.129], [-4.223, 0.385, 7.0], [-4.89, 3.08, 7.0], [-6.89, 1.155, 7.0], [-0.222, 4.234, 7.0], [-2.222, 2.31, 7.0], [-5.556, 5.774, 7.0], [-7.557, 3.85, 7.0], [-0.889, 6.929, 7.0], [-2.889, 5.004, 7.0], [-6.223, -1.54, 7.0], [-8.223, -3.465, 7.0], [-1.556, -0.385, 7.0], [-3.556, 7.699, 7.0]]}, "structure_after_dft": {"cell_A": [[0.0, 10.009, 0.0], [-8.668, -5.004, 0.0], [0.0, 0.0, 32.906]], "symbols": ["Mo", "N", "Si", "N", "N", "Si", "N", "Mo", "N", "Si", "N", "N", "Si", "N", "Mo", "N", "Si", "N", "N", "Si", "N", "Mo", "N", "Si", "N", "N", "Si", "N", "Mo", "N", "Si", "N", "N", "Si", "N", "Mo", "N", "Si", "N", "N", "Si", "N", "Mo", "N", "Si", "N", "N", "Si", "N", "Mo", "N", "Si", "N", "N", "Si", "N", "Mo", "N", "Si", "N", "N", "Si", "N", "Mo", "N", "Si", "N", "N", "Si", "N", "Mo", "N", "Si", "N", "N", "Si", "N", "Mo", "N", "Si", "N", "N", "Si", "N", "Ir", "Ir", "Ir", "Ir", "Ir", "Ir", "Ir", "Ir", "Ir", "Ir", "Ir", "Ir", "Ir", "Ir", "Ir", "Ir", "Ir", "Ir", "Ir", "Ir", "Ir", "Ir", "Ir", "Ir", "Ir", "Ir", "Ir", "Ir", "Ir", "Ir", "Ir", "Ir", "Ir", "Ir", "Ir", "Ir", "Ir", "Ir", "Ir", "Ir", "Ir", "Ir", "Ir", "Ir", "Ir", "Ir", "Ir", "Ir", "Ir", "Ir", "Ir", "Ir", "Ir", "Ir", "Ir", "Ir", "Ir", "Ir", "Ir", "Ir", "Ir", "Ir", "Ir", "Ir", "Ir"], "positions_A": [[-11.109, -1.814, 22.4], [-11.109, -0.146, 23.646], [-11.109, -0.145, 25.38], [-9.664, -0.979, 25.876], [-11.109, -0.145, 21.158], [-11.107, -0.145, 19.424], [-9.664, -0.979, 18.937], [-8.22, -1.812, 22.4], [-8.219, -0.145, 23.645], [-8.22, -0.145, 25.379], [-6.775, -0.979, 25.875], [-8.22, -0.143, 21.155], [-8.221, -0.142, 19.421], [-6.778, -0.975, 18.93], [-9.664, 0.689, 22.401], [-9.663, 2.358, 23.646], [-9.664, 2.357, 25.38], [-8.219, 1.523, 25.876], [-9.663, 2.357, 21.158], [-9.664, 2.359, 19.424], [-8.219, 1.528, 18.93], [-11.108, 3.191, 22.401], [-11.109, 4.86, 23.645], [-11.109, 4.859, 25.379], [-9.664, 4.025, 25.876], [-11.11, 4.858, 21.155], [-11.109, 4.857, 19.421], [-9.663, 4.026, 18.937], [-6.775, 0.69, 22.399], [-6.774, 2.357, 23.644], [-6.775, 2.357, 25.379], [-5.33, 1.523, 25.875], [-6.772, 2.358, 21.152], [-6.773, 2.36, 19.418], [-5.33, 1.524, 18.917], [-8.218, 3.191, 22.4], [-8.219, 4.86, 23.644], [-8.22, 4.859, 25.379], [-6.775, 4.025, 25.875], [-8.218, 4.859, 21.156], [-8.217, 4.86, 19.422], [-6.77, 4.028, 18.93], [-9.664, 5.693, 22.4], [-9.664, 7.361, 23.644], [-9.664, 7.361, 25.379], [-8.22, 6.527, 25.875], [-9.666, 7.361, 21.156], [-9.664, 7.361, 19.422], [-8.219, 6.528, 18.938], [-3.886, 0.689, 22.399], [-3.886, 2.357, 23.644], [-3.886, 2.357, 25.379], [-2.441, 1.523, 25.875], [-3.886, 2.356, 21.152], [-3.884, 2.356, 19.417], [-2.441, 1.519, 18.929], [-5.33, 3.191, 22.399], [-5.33, 4.859, 23.645], [-5.33, 4.859, 25.379], [-3.886, 4.025, 25.876], [-5.328, 4.859, 21.155], [-5.326, 4.861, 19.421], [-3.881, 4.024, 18.93], [-6.774, 5.694, 22.4], [-6.775, 7.362, 23.644], [-6.775, 7.361, 25.379], [-5.331, 6.527, 25.876], [-6.774, 7.364, 21.156], [-6.775, 7.364, 19.422], [-5.329, 6.529, 18.937], [-3.885, 5.694, 22.401], [-3.886, 7.362, 23.646], [-3.886, 7.362, 25.38], [-2.441, 6.527, 25.876], [-3.885, 7.363, 21.158], [-3.886, 7.362, 19.424], [-2.44, 6.528, 18.94], [-5.33, 8.197, 22.4], [-5.33, 9.865, 23.644], [-5.33, 9.864, 25.379], [-3.886, 9.03, 25.876], [-5.331, 9.866, 21.152], [-5.332, 9.865, 19.418], [-3.889, 9.029, 18.93], [-0.002, 0.002, 15.656], [-0.665, 2.696, 15.656], [-2.662, 0.776, 15.665], [-4.661, -1.156, 15.665], [-6.668, -3.082, 15.656], [-1.334, 5.387, 15.658], [-3.336, 3.47, 15.666], [-5.334, 1.54, 15.676], [-7.332, -0.392, 15.665], [-1.998, 8.085, 15.658], [-4.002, 6.161, 15.658], [-6.009, 4.236, 15.665], [-8.005, 2.305, 15.665], [-7.557, 3.85, 13.524], [-8.223, -3.465, 13.524], [-1.556, -0.385, 13.524], [-3.556, 7.699, 13.524], [-5.556, 5.774, 13.524], [-0.222, 4.234, 13.524], [-2.222, 2.31, 13.524], [-4.223, 0.385, 13.524], [-6.223, -1.54, 13.524], [-0.889, 6.929, 13.524], [-2.889, 5.004, 13.524], [-4.89, 3.08, 13.524], [-6.89, 1.155, 13.524], [-6.445, 2.695, 11.345], [-7.112, 5.389, 11.345], [-0.444, 8.469, 11.345], [-2.445, 6.544, 11.345], [-4.445, 4.619, 11.345], [-7.779, -1.925, 11.345], [-1.111, 1.155, 11.345], [-3.112, -0.77, 11.345], [-5.112, -2.695, 11.345], [-8.446, 0.77, 11.345], [-1.778, 3.85, 11.345], [-3.778, 1.925, 11.345], [-5.779, 0.0, 11.345], [-5.334, 1.54, 9.158], [-6.001, 4.234, 9.158], [-8.001, 2.31, 9.158], [-1.334, 5.389, 9.158], [-3.334, 3.465, 9.158], [-6.668, -3.08, 9.158], [-8.668, -5.004, 9.158], [-2.0, 8.084, 9.158], [-4.0, 6.159, 9.158], [-7.334, -0.385, 9.158], [-0.667, 2.695, 9.158], [-2.667, 0.77, 9.158], [-4.667, -1.155, 9.158], [-4.223, 0.385, 7.025], [-4.89, 3.08, 7.025], [-6.89, 1.155, 7.025], [-0.222, 4.234, 7.025], [-2.222, 2.31, 7.025], [-5.556, 5.774, 7.025], [-7.557, 3.85, 7.025], [-0.889, 6.929, 7.025], [-2.889, 5.004, 7.025], [-6.223, -1.54, 7.025], [-8.223, -3.465, 7.025], [-1.556, -0.385, 7.025], [-3.556, 7.699, 7.025]]}}], "run_times": ["starting structure from the learned potential PET-MAD, 2 runs (136 to 149 atoms): 116 to 171 s each on 16 vCPUs (AMD EPYC).", "r²SCAN+rVV10 relaxation in our DFT code, 2 runs (136 to 149 atoms): 387 to 551 s each on 60 vCPUs (AMD EPYC, Intel Xeon).", "r²SCAN+rVV10 single point in our DFT code, 2 runs (136 to 149 atoms): 222 to 228 s each on 60 vCPUs (AMD EPYC).", "r²SCAN+rVV10 single points on the whole and its two parts in our DFT code, 2 runs (136 to 149 atoms): 184 to 510 s each on 60 vCPUs (AMD EPYC)."]}